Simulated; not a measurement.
{"formula": "CuSnSbS4", "space_group": "Imma", "property": "lattice thermal conductivity", "of": {"temperature_K": 600}, "method": {"name": "the phonons' Boltzmann equation with three-phonon, four-phonon and isotope scattering but none by electrons, and wave-like tunnelling between branches, on forces from r²SCAN", "program": "The DFT code, phono3py 4.13 and FourPhonon 1.3, with our own scripts for the force constants", "known_error": "In our tests near 300 K, some in PBEsol, crystals that were too anharmonic for this method or had imaginary modes came out at 0.3 to 4 times the measured value."}, "notes": ["The crystal is taken as perfectly ordered, and any mixing of its elements on one kind of site, as in a solid solution, would usually lower the conductivity, and greatly if their masses differ widely.", "In r²SCAN the crystal has no gap, or one of under 0.1 eV. Heat that electrons carry, which is most of a good metal's, is left out, and so is their scattering of phonons. In our test, InAs, InSb and black phosphorus, whose calculated gaps are under 0.1 eV, came within 13% of their measured conductivities. Cu, TiC and θ-TaN came within 15% of the lattice's part in published calculations that have that scattering, but W was 4 times as high. Al was about 2 to 3.5 times as high as published even without it. TiN, HfN, TaC and NbC, which were checked for their high values, were 4 to 9 times as high as published lattice parts.", "The supercells' electrons are smeared by 0.2 eV, which weakens any anomaly that comes from the Fermi surface.", "Wavevectors q are in the reciprocal axes of the conventional cell.", "The values leave out spin–orbit coupling.", "The remaining notes are on the crystal's structure and ground state.", "r²SCAN puts Cu's and Ag's filled d levels too high, so such a compound's gap is typically 0.6 to 1.1 eV too narrow, and can close."], "caution": "Some of these results are doubtful; see the notes after them.", "values": {"conductivity_W_per_m_K": null}, "structure": {"cell": {"a": 7.512, "b": 7.683, "c": 10.589}, "sites": [["Cu", "4e", 0, 0.25, 0.6316], ["Sn", "4a", 0, 0, 0], ["Sb", "4c", 0.25, 0.25, 0.25], ["S", "8h", 0, 0.0059, 0.7557], ["S", "8i", 0.2415, 0.25, 0.9916]], "relaxed_in": "r²SCAN", "starting_structure": "a calculated one from the Alexandria database"}, "ground_state": {"method": "r²SCAN", "program": "dft", "energy_above_hull_meV_per_atom": 64, "magnetic_order": "none"}, "notes_on_the_results": {"notes": ["The conductivity isn't settled, since at 600 K the calculated widths of its phonons are on average 11.3% of their frequencies, and we trust this perturbation theory only up to 8%. The fitted force constants give no imaginary phonon.", "The solution itself came to 1.12 W/(m K), as a mean over directions. That and the figures below may be far off, and count as no values. In our tests, crystals that were too anharmonic mostly came out at 0.4 to 0.9 times their measured conductivities, but CuI at 4 times. The force constants were fitted to the forces in 100 randomly displaced supercells, without the long-range forces of Born charges, which need a gap.", "By direction, the solution came to 1.16 W/(m K) along a, 1.10 along b and 1.09 along c.", "The heat capacity is 1.87 MJ/(m³ K). In displacements as large as classical thermal motion's, the cubic forces are 28% of the harmonic ones. The strongest bonds set that figure, which says little of a loosely held atom. Over all the modes, most of which carry little heat, the phonons' widths are on average 11.3% of their frequencies. Four-phonon collisions make 19% of the scattering of those that carry the heat.", "Half of the heat is carried by phonons below 32 cm⁻¹, and nine tenths below 108, in a spectrum that reaches 337. Half is carried by free paths of over 20 nm, in modes that hold 0.42% of the heat capacity. Half is carried by phonons that are faster than 2.1 km/s, and half by those that live longer than 8.3 ps. These medians follow whichever modes still carry the heat, so more scattering can raise them.", "By frequency, in steps of 20 cm⁻¹ from zero, the shares of the heat are 23, 39, 17, 6, 3, 4, 2 and 2%, with 5% above 160. By branch, counted from the lowest at each wavevector, the first 6 carry 30, 29, 15, 3, 2 and 5%, and the other 36 together 15%.", "These are the 8 modes with the largest shares of the heat on this mesh of 630 wavevectors, each with its number of equivalent wavevectors, its frequency, speed and lifetime, and their joint share: branch 1 at q = (1/9, 0, 0), ×2, 10 cm⁻¹, 2.1 km/s, 89 ps, 3.2%; branch 1 at q = (0, 0, 1/5), ×2, 15 cm⁻¹, 2.4 km/s, 46 ps, 2.9%; branch 3 at q = (1/9, 0, 0), ×2, 23 cm⁻¹, 4.6 km/s, 15 ps, 2.6%; branch 2 at q = (1/9, 0, 0), ×2, 12 cm⁻¹, 2.4 km/s, 55 ps, 2.6%; branch 1 at q = (1/9, 1/7, 1/5), ×8, 21 cm⁻¹, 2.1 km/s, 19 ps, 2.5%; branch 2 at q = (0, 0, 1/5), ×2, 16 cm⁻¹, 2.5 km/s, 34 ps, 2.4%; branch 1 at q = (1/9, 1/7, 0), ×4, 20 cm⁻¹, 2.4 km/s, 24 ps, 2.4%; branch 2 at q = (0, 1/7, 0), ×2, 16 cm⁻¹, 2.5 km/s, 32 ps, 2.4%. The modes nearest Γ also stand for the longer waves that the mesh misses, so their shares, and those of the lowest frequencies, depend on the mesh. The four-phonon rates are sampled at random, so the lifetime and share of a mode that is scattered mostly that way can be far off.", "It would be 20% higher without four-phonon scattering, the same with one isotope of each element, and the same by relaxation times, which treat every collision as resisting the flow. Tunnelling between modes gives 30% of it, or 0.34 W/(m K), which is left out of the shares of the heat above. Our own correction for the longest sound waves, which phono3py's mesh samples poorly, gives 12% of the conductivity. In grains of 100 nm, whose walls scatter every phonon, it is 0.93 W/(m K), or 83% as much. That includes 0.34 W/(m K) of tunnelling, which was calculated again with the walls' scattering added to the modes' widths. Of the heat in those grains, tunnelling aside, half is carried below 37 cm⁻¹ and nine tenths below 130, and the lowest three branches carry 67%. With tunnelling, the conductivity within such a grain is 0.95 W/(m K) along a, 0.93 along b and 0.91 along c. Tunnelling isn't calculated again for the mean values without four-phonon scattering and with one isotope of each element, but is held at 0.34 W/(m K).", "By the fitted force constants, the lowest optical mode at Γ is 40 cm⁻¹, with 74% of its kinetic energy on Sb and 21% on Sn; and the lowest mode of the waves that double the cell, at q = (0, 1/2, 1/2), is 31 cm⁻¹, with 58% of its kinetic energy on Sb, 18% on Sn, 12% on Cu and 12% on S. Under 40 cm⁻¹ the fit can be off by tens of cm⁻¹, and can hide a weak instability. A mode can be low because its atoms are heavy, so these shares needn't show which atom is held most loosely.", "At 600 K its phonons are strongly damped. Heat then also shifts their frequencies, which is left out, and can change the value by a third or more.", "A separate calculation of its harmonic spectrum, by frozen waves, found no imaginary mode at its own wavevectors."]}, "run_times": {"this_property": ["Drawing of randomly displaced supercells: 2 s on 4 vCPUs (Intel Xeon).", "r²SCAN single point, 104 runs: from 16 s (56 atoms, 16 k-points) to 2.1 min (70 atoms, 36 k-points) on 16 vCPUs, summing to 56 min.", "phono3py and FourPhonon, phonon Boltzmann transport with three-phonon scattering and randomly sampled four-phonon processes, after a fit of force constants to given forces (14 atoms, 630 three-phonon q-points): 4.2 min on 16 vCPUs (AMD EPYC).", "Together these used 16 vCPU-hours."]}}